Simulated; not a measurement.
{"formula": "CrAsTe4", "space_group": "P2/m", "property": "altermagnetism and spin splitting", "method": {"name": "r²SCAN+rVV10", "program": "dft", "known_error": "Its classing of a given order agreed with a second analysis for all 137 antiferromagnets in our tests, so it is as sure as the calculated order and structure."}, "notes": ["These values belong to the calculated collinear order, which may well not be the real one, and another order would have others.", "The values leave out spin–orbit coupling.", "The remaining notes are on the crystal's structure and ground state.", "r²SCAN+rVV10 can give a metal moments that are too large, or that the real one lacks, and can choose the wrong order."], "structure": {"cell": {"a": 5.806, "b": 3.914, "c": 7.13, "beta": 94.77}, "sites": [["Cr", "1a", 0, 0, 0], ["As", "1f", 0, 0.5, 0.5], ["Te", "2m", 0.2663, 0, 0.3247], ["Te", "2n", 0.2638, 0.5, 0.8593]], "relaxed_in": "r²SCAN+rVV10", "starting_structure": "a calculated one from the Alexandria database"}, "values": {"is_altermagnet": false, "largest_spin_moment_within_a_sphere_μB": 2.98}, "ground_state": {"method": "r²SCAN+rVV10", "program": "dft", "energy_above_hull_meV_per_atom": 53, "magnetic_order": "antiferromagnetic"}, "notes_on_the_results": {"notes": ["In the calculated order, spins are parallel out to 3.91 Å, and opposed in all of the Cr–Cr pairs at 5.81 Å and in all at 7.00 Å. The real crystal's pattern can be another.", "It isn't an altermagnet, since a translation takes one spin's atoms to the other's, which makes the two spins' bands the same at every k-point. None of the orders that were searched is one."]}}